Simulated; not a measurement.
{"formula": "C11H9N5O6", "space_group": "P-1", "property": "band gap", "method": {"name": "HSE06, without phonons or spin–orbit coupling, but for the values that name the coupling", "program": "dft", "known_error": ""}, "notes": ["Coordinates of k are in the reciprocal axes of the conventional cell."], "structure": {"cell": {"a": 7.425, "b": 8.884, "c": 9.396, "alpha": 84.32, "beta": 83.32, "gamma": 75.08}, "sites": [["C", "2i", 0.0094, 0.0203, 0.2379], ["C", "2i", 0.0256, 0.8615, 0.2369], ["C", "2i", 0.0823, 0.2028, 0.6558], ["C", "2i", 0.1081, 0.8868, 0.6616], ["C", "2i", 0.202, 0.1148, 0.5533], ["C", "2i", 0.2153, 0.9557, 0.5565], ["C", "2i", 0.278, 0.5255, 0.9477], ["C", "2i", 0.3384, 0.8597, 0.4418], ["C", "2i", 0.3787, 0.4173, 0.8469], ["C", "2i", 0.4286, 0.7107, 0.8458], ["C", "2i", 0.4779, 0.3866, 0.258], ["H", "2i", 0.1191, 0.7924, 0.1566], ["H", "2i", 0.1148, 0.7635, 0.6629], ["H", "2i", 0.1784, 0.49, 0.0294], ["H", "2i", 0.283, 0.1682, 0.4698], ["H", "2i", 0.2885, 0.2314, 0.9359], ["H", "2i", 0.3801, 0.3567, 0.3436], ["H", "2i", 0.4483, 0.1928, 0.7812], ["H", "2i", 0.4384, 0.6073, 0.3403], ["H", "2i", 0.4498, 0.8265, 0.8482], ["O", "2i", 0.0473, 0.5515, 0.2644], ["O", "2i", 0.1289, 0.227, 0.1407], ["O", "2i", 0.1757, 0.424, 0.563], ["O", "2i", 0.2092, 0.0141, 0.0301], ["O", "2i", 0.3522, 0.7146, 0.4592], ["O", "2i", 0.4128, 0.9311, 0.3391], ["N", "2i", 0.069, 0.3706, 0.6509], ["N", "2i", 0.1239, 0.0917, 0.1289], ["N", "2i", 0.3037, 0.666, 0.9472], ["N", "2i", 0.3629, 0.2718, 0.8502], ["N", "2i", 0.4945, 0.4695, 0.7435]], "relaxed_in": "r²SCAN+rVV10", "starting_structure": "a measured one from the Crystallography Open Database"}, "values": {"band_gap_eV": 2.71, "gap_type": "indirect, but nearly direct", "valence_top_at": "zone-boundary point k = (0.5, 0.5, 0.5)", "conduction_bottom_at": "zone-boundary point k = (0.5, 0.5, 0)", "least_direct_gap_eV": 2.73, "least_direct_gap_at": "zone-boundary point k = (0.5, 0.5, 0)", "band_gap_with_spin_orbit_eV": 2.71}, "ground_state": {"method": "r²SCAN+rVV10", "program": "dft", "energy_above_hull_meV_per_atom": 402, "band_gap_eV": 1.92, "magnetic_order": "none"}, "notes_on_the_results": {"notes": ["Spin–orbit coupling doesn't change the gap in r²SCAN on this structure, and so is taken not to change HSE06's.", "The remaining notes are on the crystal's structure and ground state.", "Its volume ends 5% smaller than in the measured structure from which it began. The calculation leaves out thermal and zero-point expansion."]}, "run_times": {"this_property": ["HSE06 single point with band energies (62 atoms, 3×3×3 k-mesh, bands at 8 k-points): 86 s on 32 vCPUs (Intel Xeon).", "r²SCAN single point, 2 runs (62 atoms): 8 s (3×3×3 k-mesh) and 44 s (72 k-points) on 16 vCPUs.", "r²SCAN single point with band energies, 3 runs (62 atoms, 3×3×3 k-mesh): from 19 s (bands at 77 k-points) to 31 s (bands at 30 k-points) on 16 vCPUs, summing to 69 s.", "r²SCAN+SOC single point with band energies (62 atoms, 3×3×3 k-mesh, with a search for the band edges over many further k-points): 23 s on 16 vCPUs (AMD EPYC).", "Together these used 84 vCPU-minutes.", "Of these, the runs added for a study of the band edges with spin–orbit coupling (methods run: r²SCAN, r²SCAN+SOC) used 38 vCPU-minutes.", "A calculation may also rest on runs that weren't added for it."]}}